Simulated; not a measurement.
{"formula": "HfRu2IrB", "space_group": "P4/mmm", "property": "plasma frequency and Fermi velocity", "method": {"name": "r²SCAN", "program": "The DFT code and BoltzTraP2 26.3.1", "known_error": "In our tests on 28 metals, its plasma frequencies missed the measured ones by 13% in the median and were mostly too high, most of all in the magnets Fe and FeSn, at 1.7 and 2.6 times the measured."}, "notes": ["BoltzTraP2 interpolated the bands from 270 irreducible k-points. The sums over the Fermi surface are at 300 K, without spin–orbit coupling. The plasma frequency is Drude's, unscreened. All electrons are taken to have one mean free path λ, which isn't calculated. Correlations that make electrons heavier are left out."], "values": {"plasma_frequency_eV": 3.93, "rms_fermi_velocity_1e5_m_per_s": 5.58, "resistivity_times_mean_free_path_1e-16_ohm_m2": 18.0, "lowest_plasma_frequency_eV": 3.46, "highest_plasma_frequency_eV": 4.15, "resistivity_times_mean_free_path_along_best_axis_1e-16_ohm_m2": 16.5, "resistivity_times_mean_free_path_along_worst_axis_1e-16_ohm_m2": 21.9}, "structure": {"cell": {"a": 4.11, "c": 4.07}, "sites": [["Hf", "1a", 0, 0, 0], ["Ru", "2e", 0, 0.5, 0.5], ["Ir", "1c", 0.5, 0.5, 0], ["B", "1d", 0.5, 0.5, 0.5]], "relaxed_in": "r²SCAN", "starting_structure": "a calculated one from the Alexandria database"}, "ground_state": {"method": "r²SCAN", "program": "dft", "energy_above_hull_meV_per_atom": 4, "magnetic_order": "none"}, "notes_on_the_results": {"notes": ["The plasma frequency is 4.15 eV in the ab plane and 3.46 along c, with a root mean square of 3.93. On their own k-mesh, these sums have 0.26 states per eV and atom at the Fermi level.", "The resistivity times λ is 16.5 × 10⁻¹⁶ Ω m² in the ab plane and 21.9 along c, with a harmonic mean of 18.0."]}, "run_times": {"this_property": ["r²SCAN single point with band energies, 3 runs (5 atoms, 640 k-points): from 12 s (bands at 112 k-points) to 17 s (bands at 320 k-points) on 4 vCPUs (AMD EPYC), summing to 43 s.", "BoltzTraP2, band interpolation and Boltzmann transport, 2 runs (5 atoms, 4 bands): 5 s (112 irreducible k-points) and 5 s (270 irreducible k-points) on 4 vCPUs (AMD EPYC).", "Together these used 3.5 vCPU-minutes."]}}